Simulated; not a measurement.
{"material": "amorphous SiO₂/largely crystalline HfO₂ with an oxide layer of 75% Zr and 25% Pm", "family": "dipole layers between amorphous silica and largely crystalline hafnia", "design": {"dopant": "Zr", "codopant": "Pm", "share": 25}, "added_cations_1e14_per_cm2": {"Pm": 1.81, "Zr": 5.44}, "method": "Learned potentials made this structure. NEP89 quenched the two films, and PET-MAD relaxed them, and then, with every mass set to 25 u, melted the middle of the stack at 5000 K, held it at 3200 K for 4.5 ps, cooled it to 1400 K in 9 ps and then to 100 K, and relaxed it. r²SCAN in our DFT code at 500 eV (PAW, Γ point, dipole correction) then relaxed it for up to 12 steps, towards 0.12 eV/Å. Atoms tagged 0 stayed where the potentials put them, and those tagged 2 moved as one body. The undoped stacks' and crystalline oxides' values were calculated beforehand in our DFT code, with the same PAW files. A threshold shift is the vacuum step of a blank, which is the same stack with a layer of HfO₂, less this stack's. The learned potential is poor for open 4f shells, so it melted La in place of Pm, and only the DFT relaxation tells the two apart. There Pm is trivalent, with its 4f electrons held in the core, so their levels are left out of the gap.", "check_against_measurements": "This method missed its check: for six elements, differences between mean shifts were 0.32 V off, where 0.25 was allowed and predicting no change gives 0.44. That supports a large change's direction, and not its size. The other quantities are unchecked. No measured shift was compared for Pm. No measured shift was compared for Zr.", "limits": "There is no silicon channel, gate metal or fixed charge, and the layer was put at the interface by hand. The potentials have no explicit long-range electrostatics. PET-MAD's energies favour large dipoles more than r²SCAN's do, so it probably exaggerates differences between layers. The slab's free faces can set its gap. The melt's height is fixed by an assumed volume for each oxide, which the added thickness mostly repeats.", "note": "This is one small glass. Its step scatters from glass to glass by 0.6 to 1.2 V, depending on the layer, so only the mean of many is a prediction. A state's shares are as our DFT code divides it among the atoms, and another division would give other shares.", "caution": "Some of these results are doubtful; see the notes after them.", "zero_of_the_shifts": "The blank only adds HfO₂ to HfO₂, which should shift nothing, yet its vacuum step lies 0.26 ± 0.05 V from that of the stack with no layer, for an unknown cause. So the zero of these shifts is unsure by about that much, and those from the blank were mostly more negative than the measured ones. This layer's mean shift is negative from the blank and positive from the stack with no layer, so the calculation doesn't show which way it moves a threshold.", "threshold_shift_of_all_cells_V": {"mean": -0.224, "standard_error": 0.069, "cells": 126, "mean_from_the_stack_with_no_layer": 0.037}, "r2SCAN": {"vacuum_step_hafnia_less_silica_eV": -0.828, "slab_gap_eV": 4.368, "highest_filled_state_shares": {"O": 0.94, "Si": 0.0, "Hf": 0.05, "Zr": 0.01, "Pm": 0.0}, "lowest_empty_state_shares": {"O": 0.48, "Si": 0.02, "Hf": 0.05, "Zr": 0.4, "Pm": 0.05}, "threshold_shift_V": -0.511, "largest_force_left_eV_per_angstrom": 0.094, "dopants": {"Pm": {"effective_coordination_number": 5.48, "oxygen_bond_angstrom": 2.349, "share_of_its_oxygens_on_Si": 0.27, "share_of_its_oxygens_on_Hf": 0.55}, "Zr": {"effective_coordination_number": 4.96, "oxygen_bond_angstrom": 2.052, "share_of_its_oxygens_on_Si": 0.32, "share_of_its_oxygens_on_Hf": 0.61}}, "Si_O_Si_bridges": 43, "oxygens_on_one_Si": 9, "O_O_bonds": 0}, "structure_from_the_learned_potentials": {"cell_angstrom": [10.5, 10.5, 30.0], "elements": "O Si O O O O Si O O O Si O O O Si O O Si O Si O Si O O O Si O Si Si O Si Si O O O O Si O O O O O Si O O O O O Si Si Si Si O O O O O O O O Si O O Si Si Si O O Si O Si O Hf O O O Hf Hf Hf O O O Hf Hf O O O Hf Hf O O Hf O O O O Hf O O Hf Hf Hf O O O O O O Hf O Hf O O O O O Hf O Hf Hf O Hf O Hf O O O O O O Hf O Hf O O O O O Hf Hf O O O O Zr Zr O O O Pm O O O Zr O O O Zr O O Zr Zr Pm O O O O", "tags": "10101111011001011011101010001011110111000010000100101010010000010110110022222221112212211212111112211222112221112121212121212121221122121211121111111111111111111111111", "positions_angstrom": [[5.748, 10.405, 13.271], [9.276, 6.598, 9.14], [1.214, 10.259, 10.614], [2.996, 5.014, 5.422], [7.102, 1.722, 11.568], [9.326, 7.976, 12.878], [9.816, 4.071, 13.015], [0.052, 0.669, 12.796], [1.563, 6.036, 7.153], [8.779, 6.417, 10.689], [5.363, 7.254, 12.988], [9.256, 2.443, 7.707], [2.486, 1.594, 9.147], [9.046, 9.986, 14.572], [8.118, 1.306, 7.596], [8.835, 10.284, 10.809], [4.659, 5.793, 12.7], [5.619, 5.34, 8.694], [3.702, 0.643, 11.486], [2.662, 0.286, 10.116], [6.261, 2.467, 14.067], [3.418, 9.474, 7.676], [3.397, 2.434, 13.721], [8.483, 7.932, 8.621], [4.636, 8.406, 12.044], [4.455, 5.193, 6.125], [5.246, 6.572, 5.763], [1.819, 4.564, 6.49], [9.456, 8.437, 14.439], [4.248, 5.209, 7.783], [5.143, 9.95, 11.904], [0.63, 3.088, 10.547], [8.312, 7.698, 15.385], [10.481, 4.192, 11.535], [0.328, 7.123, 9.086], [6.922, 7.071, 12.53], [10.3, 0.423, 11.245], [1.962, 2.613, 11.382], [0.644, 3.569, 8.994], [4.739, 2.2, 7.84], [10.146, 8.079, 6.712], [4.772, 8.794, 7.101], [8.496, 6.719, 12.266], [6.522, 4.073, 8.174], [7.016, 1.912, 6.562], [3.622, 9.763, 9.279], [6.17, 6.789, 8.221], [6.14, 10.071, 10.633], [5.922, 2.996, 7.083], [5.887, 7.631, 6.848], [7.422, 0.58, 10.479], [8.675, 8.676, 7.196], [2.819, 6.38, 16.224], [8.685, 10.321, 7.244], [10.142, 1.832, 10.464], [0.257, 4.085, 6.387], [2.465, 3.141, 7.011], [9.042, 5.478, 13.191], [2.119, 8.528, 7.53], [7.323, 1.287, 9.011], [10.026, 3.853, 7.84], [3.101, 0.407, 6.944], [5.366, 3.873, 5.823], [5.269, 4.684, 11.677], [0.922, 7.451, 7.592], [7.147, 2.778, 12.774], [6.735, 4.228, 12.166], [9.201, 5.213, 8.241], [3.347, 2.321, 12.155], [5.368, 5.402, 10.251], [3.167, 1.871, 7.691], [7.318, 8.254, 6.358], [9.697, 2.416, 23.048], [8.342, 9.42, 24.508], [3.092, 5.915, 24.518], [8.342, 5.915, 24.51], [9.71, 5.914, 23.041], [7.041, 4.163, 24.147], [9.71, 9.417, 23.04], [9.508, 5.905, 20.901], [4.002, 0.716, 18.732], [5.721, 9.095, 17.062], [1.795, 7.665, 24.148], [7.047, 7.666, 24.139], [1.653, 2.44, 20.584], [8.284, 0.68, 22.558], [5.892, 2.418, 24.576], [0.23, 2.45, 19.024], [8.189, 7.563, 20.474], [3.034, 4.158, 22.567], [8.175, 4.554, 16.134], [1.787, 0.668, 24.155], [1.678, 5.9, 20.619], [4.22, 9.416, 20.835], [6.467, 7.988, 19.663], [2.937, 9.035, 16.801], [5.503, 5.882, 19.302], [0.64, 2.416, 24.578], [5.563, 4.163, 22.763], [5.487, 2.416, 19.203], [2.822, 4.159, 20.425], [4.458, 5.916, 23.046], [0.314, 4.163, 22.765], [5.902, 5.921, 24.568], [1.262, 7.563, 18.754], [9.518, 2.416, 20.9], [3.046, 7.668, 22.564], [5.562, 0.67, 22.763], [4.446, 2.417, 23.055], [3.09, 2.656, 16.611], [2.674, 0.646, 20.401], [6.955, 5.796, 20.701], [5.903, 9.414, 24.569], [6.515, 0.423, 19.383], [5.573, 7.667, 22.752], [10.348, 2.747, 16.921], [7.04, 0.668, 24.147], [1.44, 4.202, 18.726], [4.457, 9.417, 23.047], [2.654, 0.604, 16.903], [3.083, 2.419, 24.536], [2.682, 7.714, 20.397], [8.284, 4.157, 22.559], [8.08, 4.121, 20.46], [0.65, 5.919, 24.572], [1.445, 0.866, 18.566], [3.091, 9.419, 24.52], [4.186, 2.37, 20.857], [0.314, 0.67, 22.764], [3.033, 0.679, 22.569], [8.197, 2.884, 17.193], [4.198, 5.943, 20.911], [1.789, 4.163, 24.154], [8.334, 2.418, 24.527], [1.718, 9.434, 20.632], [0.324, 7.666, 22.755], [6.902, 2.466, 20.714], [8.297, 7.668, 22.554], [8.189, 0.81, 20.433], [0.188, 5.843, 19.149], [8.973, 9.433, 20.785], [0.65, 9.413, 24.571], [6.815, 4.063, 18.788], [8.89, 1.471, 18.657], [4.57, 7.532, 16.495], [8.198, 6.334, 16.831], [4.085, 7.485, 18.757], [4.29, 4.186, 19.005], [9.362, 4.16, 18.875], [1.404, 4.215, 16.144], [4.399, 0.578, 15.691], [5.21, 7.625, 14.56], [8.339, 1.575, 15.698], [5.244, 9.436, 19.033], [8.723, 2.855, 13.16], [0.331, 3.52, 14.144], [8.875, 7.0, 18.653], [10.104, 1.34, 14.679], [6.09, 6.339, 17.276], [1.167, 0.655, 15.613], [1.402, 7.67, 16.72], [4.721, 2.422, 15.442], [6.762, 10.299, 15.299], [4.412, 3.328, 11.48], [0.398, 8.144, 15.07], [6.092, 2.28, 17.087], [0.025, 6.036, 16.973]]}, "structure_after_r2SCAN": {"cell_angstrom": [10.5, 10.5, 30.0], "elements": "O Si O O O O Si O O O Si O O O Si O O Si O Si O Si O O O Si O Si Si O Si Si O O O O Si O O O O O Si O O O O O Si Si Si Si O O O O O O O O Si O O Si Si Si O O Si O Si O Hf O O O Hf Hf Hf O O O Hf Hf O O O Hf Hf O O Hf O O O O Hf O O Hf Hf Hf O O O O O O Hf O Hf O O O O O Hf O Hf Hf O Hf O Hf O O O O O O Hf O Hf O O O O O Hf Hf O O O O Zr Zr O O O Pm O O O Zr O O O Zr O O Zr Zr Pm O O O O", "tags": "10101111011001011011101010001011110111000010000100101010010000010110110022222221112212211212111112211222112221112121212121212121221122121211121111111111111111111111111", "positions_angstrom": [[5.72, 10.307, 13.188], [9.276, 6.598, 9.14], [1.177, 10.244, 10.566], [2.996, 5.014, 5.422], [7.119, 1.689, 11.559], [9.198, 8.026, 12.712], [9.751, 4.121, 12.98], [0.012, 0.706, 12.741], [1.563, 6.036, 7.153], [8.712, 6.368, 10.637], [5.253, 7.215, 12.839], [9.256, 2.443, 7.707], [2.486, 1.594, 9.147], [8.883, 10.037, 14.408], [8.118, 1.306, 7.596], [8.815, 10.254, 10.761], [4.547, 5.741, 12.613], [5.619, 5.34, 8.694], [3.652, 0.631, 11.456], [2.629, 0.272, 10.096], [6.177, 2.379, 13.997], [3.418, 9.474, 7.676], [3.329, 2.473, 13.635], [8.483, 7.932, 8.621], [4.543, 8.37, 11.887], [4.455, 5.193, 6.125], [5.246, 6.572, 5.763], [1.819, 4.564, 6.49], [9.304, 8.497, 14.272], [4.248, 5.209, 7.783], [5.103, 9.901, 11.822], [0.566, 3.083, 10.537], [8.148, 7.742, 15.186], [10.379, 4.195, 11.48], [0.328, 7.123, 9.086], [6.81, 7.028, 12.395], [10.265, 0.415, 11.206], [1.9, 2.62, 11.352], [0.644, 3.569, 8.994], [4.739, 2.2, 7.84], [10.146, 8.079, 6.712], [4.772, 8.794, 7.101], [8.395, 6.724, 12.188], [6.522, 4.073, 8.174], [7.016, 1.912, 6.562], [3.622, 9.763, 9.279], [6.17, 6.789, 8.221], [6.114, 10.06, 10.568], [5.922, 2.996, 7.083], [5.887, 7.631, 6.848], [7.409, 0.554, 10.463], [8.675, 8.676, 7.196], [2.693, 6.306, 16.013], [8.685, 10.321, 7.244], [10.102, 1.815, 10.408], [0.257, 4.085, 6.387], [2.465, 3.141, 7.011], [8.968, 5.524, 13.144], [2.119, 8.528, 7.53], [7.323, 1.287, 9.011], [10.026, 3.853, 7.84], [3.101, 0.407, 6.944], [5.366, 3.873, 5.823], [5.212, 4.633, 11.632], [0.922, 7.451, 7.592], [7.105, 2.748, 12.756], [6.666, 4.191, 12.155], [9.201, 5.213, 8.241], [3.298, 2.309, 12.078], [5.361, 5.399, 10.238], [3.167, 1.871, 7.691], [7.318, 8.254, 6.358], [9.562, 2.354, 22.799], [8.207, 9.357, 24.26], [2.956, 5.853, 24.269], [8.207, 5.853, 24.261], [9.575, 5.852, 22.792], [6.905, 4.101, 23.898], [9.574, 9.355, 22.791], [9.382, 5.846, 20.645], [3.879, 0.65, 18.512], [5.617, 9.066, 16.842], [1.66, 7.603, 23.899], [6.912, 7.604, 23.891], [1.53, 2.391, 20.341], [8.148, 0.617, 22.309], [5.757, 2.356, 24.327], [0.125, 2.384, 18.776], [8.068, 7.512, 20.226], [2.898, 4.096, 22.318], [8.006, 4.527, 15.914], [1.652, 0.605, 23.906], [1.543, 5.837, 20.374], [4.072, 9.348, 20.591], [6.343, 7.936, 19.44], [2.823, 8.966, 16.59], [5.39, 5.832, 19.077], [0.504, 2.354, 24.329], [5.427, 4.101, 22.514], [5.371, 2.344, 19.009], [2.698, 4.106, 20.179], [4.322, 5.854, 22.797], [0.179, 4.101, 22.516], [5.767, 5.859, 24.319], [1.142, 7.503, 18.512], [9.404, 2.364, 20.651], [2.911, 7.606, 22.315], [5.426, 0.608, 22.515], [4.31, 2.355, 22.806], [2.939, 2.603, 16.447], [2.539, 0.576, 20.172], [6.836, 5.741, 20.462], [5.768, 9.352, 24.321], [6.397, 0.352, 19.181], [5.437, 7.605, 22.503], [10.243, 2.7, 16.661], [6.905, 0.606, 23.898], [1.326, 4.151, 18.474], [4.322, 9.355, 22.799], [2.54, 0.532, 16.701], [2.948, 2.356, 24.287], [2.551, 7.656, 20.155], [8.149, 4.095, 22.31], [7.969, 4.069, 20.227], [0.515, 5.857, 24.323], [1.316, 0.789, 18.355], [2.956, 9.357, 24.271], [4.055, 2.307, 20.625], [0.178, 0.608, 22.516], [2.897, 0.617, 22.32], [8.055, 2.891, 17.027], [4.064, 5.888, 20.661], [1.654, 4.101, 23.905], [8.199, 2.356, 24.278], [1.573, 9.369, 20.396], [0.189, 7.604, 22.506], [6.791, 2.409, 20.491], [8.162, 7.606, 22.305], [8.08, 0.751, 20.186], [0.065, 5.792, 18.898], [8.855, 9.374, 20.54], [0.514, 9.351, 24.322], [6.702, 4.001, 18.566], [8.783, 1.418, 18.423], [4.445, 7.495, 16.297], [8.073, 6.319, 16.576], [3.967, 7.431, 18.521], [4.182, 4.126, 18.776], [9.245, 4.103, 18.622], [1.348, 4.196, 16.019], [4.29, 0.543, 15.511], [5.081, 7.585, 14.394], [8.194, 1.536, 15.59], [5.12, 9.383, 18.806], [8.671, 2.894, 13.169], [0.316, 3.61, 14.066], [8.757, 6.953, 18.401], [9.988, 1.371, 14.633], [5.978, 6.302, 17.062], [1.024, 0.537, 15.474], [1.271, 7.613, 16.479], [4.603, 2.394, 15.333], [6.656, 10.342, 15.203], [4.374, 3.277, 11.368], [0.248, 8.174, 14.879], [5.983, 2.203, 16.929], [-0.086, 5.969, 16.721]]}, "notes_on_the_results": {"known_limit": "Where our DFT code holds a lanthanide's 4f shell in the core, it uses pslibrary's PAW files with an added f projector. That projector was set by agreement with VASP, so a repeat in VASP isn't wholly independent. "}, "run_times": ["melt and quench of 2 cells with the learned potential PET-MAD, 64 runs (167 atoms): 2,367 to 5,759 s each on 4 vCPUs (AMD EPYC, Intel Xeon).", "r²SCAN relaxation in our DFT code, 127 runs (167 atoms): 127 to 958 s each on 16 vCPUs (AMD EPYC, Intel Xeon).", "HSE06 single point in our DFT code, 4 runs (167 atoms): 510 to 1,216 s each on 16 vCPUs (AMD EPYC, Intel Xeon)."]}